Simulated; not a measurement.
{"formula": "Sr2BeZrS5", "space_group": "Cmc2_1", "property": "band gap", "method": {"name": "HSE06, without phonons or spin–orbit coupling, but for the values that name the coupling", "program": "dft", "known_error": "In our tests on 150 semiconductors to which it gave 1 to 4 eV, HSE06 missed the measured gap by 0.3 eV on average, and was up to about 1 eV too narrow in ionic ones."}, "notes": ["Coordinates of k are in the reciprocal axes of the conventional cell."], "values": {"band_gap_eV": 1.74, "gap_type": "indirect", "valence_top_at": "Γ", "conduction_bottom_at": "zone-boundary point k = (0, 1, 0)", "least_direct_gap_eV": 1.83, "least_direct_gap_at": "Γ", "band_gap_with_spin_orbit_eV": 1.72}, "structure": {"cell": {"a": 3.84, "b": 16.953, "c": 12.292}, "sites": [["Sr", "4a", 0, 0.1132, 0], ["Sr", "4a", 0, 0.1197, 0.3543], ["Be", "4a", 0, 0.4376, 0.2608], ["Zr", "4a", 0, 0.1982, 0.6607], ["S", "4a", 0, 0.0473, 0.6699], ["S", "4a", 0, 0.2979, 0.02], ["S", "4a", 0, 0.311, 0.3059], ["S", "4a", 0, 0.3458, 0.6754], ["S", "4a", 0, 0.4967, 0.405]], "relaxed_in": "r²SCAN", "starting_structure": "a calculated one from the Alexandria database"}, "ground_state": {"method": "r²SCAN", "program": "dft", "energy_above_hull_meV_per_atom": 40, "band_gap_eV": 1.21, "magnetic_order": "none"}, "notes_on_the_results": {"notes": ["The gap with spin–orbit coupling is HSE06's, less the 0.02 eV that the coupling takes from the gap in r²SCAN on this structure."]}, "run_times": {"this_property": ["HSE06 single point with band energies (18 atoms, 81 k-points, bands at 3 k-points): 33 s on 32 vCPUs (Intel Xeon).", "r²SCAN+SOC single point with band energies (18 atoms, 24 k-points, with a search for the band edges over many further k-points): 57 s on 16 vCPUs (Intel Xeon).", "Together these used 33 vCPU-minutes.", "Of these, the runs added for a study of the band edges with spin–orbit coupling (methods run: r²SCAN+SOC) used 15 vCPU-minutes.", "A calculation may also rest on runs that weren't added for it."]}}